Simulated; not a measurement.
{"formula": "Ba4Sn3O10", "space_group": "I4/mmm", "property": "point defect", "of": {"defect": "interstitial Sn"}, "method": {"name": "HSE06 supercell at one k-point, with the atoms held where r²SCAN left them after a search in PBEsol, and corrected for its size", "program": "VASP 6.6.1, with our DFT code for the band gap and the permittivities, and pydefect 0.10.1 for the correction", "known_error": "This sort of defect wasn't checked systematically, but donors' levels deeper than 0.1 eV were 0.3 eV from measured ones on average, and anion vacancies' 0.5 eV."}, "notes": ["Charges from +4 to −2 were calculated, in a supercell of 85 atoms whose images lie 9.3 Å apart. There, at one mean-value k-point, away from Γ, VASP relaxed 27 defect structures with PBEsol, and then, with r²SCAN, the best at each charge that the defect held. A relaxation stops, often at its first step in the second functional, once it is predicted to gain under 4 meV more in the first or 8 meV in the second, and that gain is counted. One that runs out of steps may have up to 50 meV left. The size correction (after Kumagai and Oba) uses a static permittivity of 14.9 to 18.6 by axis.", "The remaining notes are on the crystal's structure and ground state.", "The gap of an oxide of Zn, Cd, In or tetravalent Sn in r²SCAN is often half the real one."], "caution": "Some of these results are doubtful; see the notes after them.", "structure": {"cell": {"a": 4.143, "c": 29.83}, "sites": [["Ba", "4e", 0, 0, 0.2969], ["Ba", "4e", 0, 0, 0.4313], ["Sn", "2a", 0, 0, 0], ["Sn", "4e", 0, 0, 0.1387], ["O", "4c", 0, 0.5, 0], ["O", "4e", 0, 0, 0.0692], ["O", "4e", 0, 0, 0.2078], ["O", "8g", 0, 0.5, 0.1379]], "relaxed_in": "r²SCAN", "starting_structure": "a calculated one from the Alexandria database"}, "values": {"host_band_gap_eV": 3.13, "stable_charges": [4, 2, 1, 0], "transition_levels": [{"charges": "+4/+2", "above_valence_band_eV": 1.87, "below_conduction_band_eV": 1.26}, {"charges": "+2/+1", "above_valence_band_eV": 3.06, "below_conduction_band_eV": 0.06, "kind": "shallow donor"}, {"charges": "+1/0", "above_valence_band_eV": 3.11, "below_conduction_band_eV": 0.01, "kind": "shallow donor"}]}, "ground_state": {"method": "r²SCAN", "program": "our DFT code", "energy_above_hull_meV_per_atom": 0, "magnetic_order": "none"}, "notes_on_the_results": {"notes": ["VASP then ran HSE06 on five of the defect's structures and on the perfect cell, with the atoms held. Those are the states that were stable in r²SCAN or might become so, and the hybrid hasn't tested any other charge. The valence-band top is the perfect cell's highest level, moved by r²SCAN's step from its k-point to the true top, and the gap of 3.1 eV is HSE06's by our DFT code. These values leave out spin–orbit coupling, which hardly changes the ground state's gap.", "As the Fermi level rises through the gap, the defect's charge goes from +4 to +2, then +1, then 0. (+4/+2) lies 1.87 eV above the valence-band top and 1.26 eV below the conduction-band bottom. It takes more than one electron at once (negative U), and there the charge +3 lies 0.50 eV higher. (+2/+1) is shallow: no deeper state of its electron was found, and a hydrogen-like model with a calculated band mass of 0.34 free-electron masses binds it by roughly 0.062 eV. (+1/0) is shallow: no deeper state of its electron was found, and a hydrogen-like model with a calculated band mass of 0.34 free-electron masses binds it by roughly 0.015 eV. No negative state was found to be stable in the gap.", "Counting from the valence-band top, the study from r²SCAN's energies, in the same gap, has (+4/+2) at 1.87 eV; (+2/+1) shallow, about 0.062 eV from the conduction-band bottom by a hydrogen-like model; (+1/0) shallow, about 0.015 eV from the conduction-band bottom by a hydrogen-like model.", "At a charge of +2, it has 4 O at 2.06 to 2.49 Å, and one Ba atom has moved 2.0 Å away from it. At a charge of +4, it has 6 O at 1.98 to 2.26 Å, and one Ba atom has moved 2.1 Å away from it.", "In HSE06 some of the charge is in a band at a charge of +1, so that state is left out.", "These further numbers aren't settled. A state at a charge of +1 isn't counted, since some of the charge is in a band. If it is counted, then by HSE06's own states, at +4, +3, +2 and +1, (+2/+1) lies 0.55 eV inside the conduction band. The energy of so spread an electron depends on the cell. At its one k-point, the perfect crystal's lowest empty level lies 0.75 eV above the conduction-band bottom, and the electron gains up to 0.10 eV by exchange with itself.", "Only its likeliest places were calculated, so a lower one may have been missed. At a charge of +2 and +4 it has pushed one Ba so far that it may have taken that atom's site, and left that atom as the interstitial. The two may then cost less apart. Only the nearest neighbours are listed, so longer bonds may be left out.", "A shallow level's depth isn't the hybrid's own, since the model takes its mass and permittivity from the study in r²SCAN. HSE06 often makes so wide a gap too narrow, by a few tenths of an eV or, in the widest, by over 2 eV, so levels may lie further from one edge or both than is given, and one just inside the true gap may be missed."]}, "run_times": {"this_property": ["Our DFT code, r²SCAN single point (17 atoms, 49 k-points): 8 s on 4 vCPUs (AMD EPYC).", "Our DFT code, HSE06 single point with band energies (17 atoms, 49 k-points, bands at 2 k-points): 71 s on 16 vCPUs (AMD EPYC).", "Our DFT code, r²SCAN single point with band energies (17 atoms, 81 k-points, bands at 4 k-points): 13 s on 4 vCPUs (AMD EPYC).", "Our DFT code, r²SCAN DFPT Γ-point phonons, permittivity and Born charges with their ground state (17 atoms, 81 k-points, further k-points of its own for the field's response): 46 s on 16 vCPUs (AMD EPYC).", "pydefect, finite-size charge corrections, 36 runs: 2 to 6 s each on 4 vCPUs (AMD EPYC), summing to 88 s.", "Its runs, timed or not, include those on the perfect crystal, and the semilocal search for the defect's structures."]}}